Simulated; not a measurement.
{"step": "NH3* → NH2* + H*", "covered_by": "hfac*, 3 in the cell, or 1.6 a nm²", "abbreviations": {"hfac": "hexafluoroacetylacetonate, C5HO2F6"}, "face": "Ir(211)", "about": "Part of a network of reactions for the thermal atomic layer deposition of Ir on itself. The slab was cut from the crystal at rev-vdW-DF2's lattice (a = 3.859 Å), and is 8.5 Å thick, with its lowest 50% of atoms held. It has (111) terraces three atoms wide, between (100) steps. In rev-vdW-DF2's tests of this slab with Cl, CO and an adatom, a finer k-mesh than the energies' moved an energy of adsorption by up to 0.008 eV (0.4%), a wider cell (where the site was the same) by 0.009 eV (0.5%), and more held layers by 0.02 eV (1.2%), where the percentages are of those energies' mean size.", "method": "Plane-wave PAW DFT in our DFT code. rev-vdW-DF2 made the structures and vibrations, from starts that learned potentials proposed, and r²SCAN+rVV10, optB88-vdW and RPBE are single points on those structures. optB88-vdW is close kin to rev-vdW-DF2, so their agreement shows little. RPBE has no dispersion, so it binds large fragments too weakly, to the slab and to each other. A star marks what is adsorbed. Energies are electronic, with no zero-point energy unless they say so. PET-MAD ran with D3 dispersion. The slab is Ir120, with its lowest 60 atoms held, in a cell of 1.82 nm² by 27.5 Å, with a dipole correction. Its k-mesh is 2×2 shifted for structures and 2×2 shifted for energies, which are extrapolated from a Gaussian smearing of 0.2 eV. Each energy had a search for lower electronic states. rev-vdW-DF2's also tested for a magnet, and the other methods have spin only where it found one. In a bond or a structure the slab's atoms are marked (s) and the layer's (l), and z is from the slab's highest atom under the layer alone. Atoms count as bonded within 1.22 times the sum of their covalent radii plus 0.1 Å, and hollows of different stacking aren't told apart. Wavenumbers are with the slab held still, so by the reduced mass the stretch of a bond to one of its atoms is too low, by up to about half where that atom is much the lighter. The layer is held still too, so the stretch of a heavy atom's bond to one of its light atoms can be several times too low. The layer's copies are spectators, and whatever the equation names is added to them. Every structure has that same count, which stay whole on the slab but are arranged anew, and its energy is taken against the layer alone, as its own search arranged it, which needn't be the lowest way. What is added can squeeze the spectators into the rest of a small cell, which can cost more than on a wide face at this coverage. Only a metal atom that is added, bare or in a complex, may bond to spectators, and not if one of its ligands is their like. Any other bond to one counts as another species, and so as another step. Whether such a layer would form, or last at a process's temperature, isn't tested here. Each reactant and product is at its lowest found, in a cell of its own with the whole layer.", "the_layer_alone_in_rev-vdW-DF2": {"copies_by_their_bonds": {"C to 1 Ir (×2); O to 1 Ir (×2)": 2, "C to 1 Ir (×2); O to 1 Ir": 1}}, "search": "The learned potential PET-MAD began 18 scans and 40 guesses with the bonds half made, tried tops in 64 further arrangements of the spectators, and refined the lowest. DFT tried 3 of its lowest paths, and a lower one may exist. Moves between sites, of the spectators too, are taken to be faster than the step.", "known_errors": ["Against 15 barriers of small molecules on Ru, Rh, Ir and NiAl, derived from measurements (three are those of functionals that match molecular beams, one of them RPBE), the mean absolute error was 0.41 eV (46% of the mean size) in rev-vdW-DF2, 0.50 (55%) in r²SCAN+rVV10, 0.35 (39%) in optB88-vdW and 0.16 (18%) in RPBE. On average rev-vdW-DF2 put the 7 from the gas 0.56 eV (77%) too low, the 5 splittings on the surface 0.29 eV (31%) too low and the 3 recombinations 0.28 eV (22%) too high. In rev-vdW-DF2, 29 differences between them of over 0.2 eV (0.87 on average) were 58% off, and 86% had the right sign. So rev-vdW-DF2 missed our pass mark (0.2 eV and 25%, with differences under 50% off and 85% right in sign). RPBE met it. Trends between faces are barely tested. No measured case had a halogen, a precursor or a large ligand, or was on Mo or a silicide.", "That check is of clean faces. Among spectators only two values were checked, water's binding among O on Ru and CO's barrier to burning among O on Rh (with 0.44 of a layer, against the measured 0.5), and the mean absolute error was 0.18 eV (20% of the mean size) in rev-vdW-DF2, 0.33 (37%) in r²SCAN+rVV10, 0.18 (21%) in optB88-vdW and 0.27 (30%) in RPBE. These are too few for a pass.", "A lower arrangement may exist. A fragment that is no step's reactant has seldom had such a start.", "Of 161 random states and tops on covered faces, a search twice as long from another seed found one lower by over 0.1 eV for 29 (18%), by 1.12 eV at most, and only a higher one for 25. It found one for 1 of the 2 that had none.", "In 14 random cases with no spin in the narrower cells, VASP's r²SCAN+rVV10 gave the saddles' heights over their two ends within 0.008 eV of this program's on average (1.0% of their mean size), and 0.04 eV at worst."], "outcome": "The top is a saddle that was converged on DFT's forces, with a negative curvature along its mode. DFT relaxations from its two sides gave the structures before and after it. Those could stop at 0.05 eV/Å, so either may be a shelf and no true minimum.", "top_above_the_reactants_eV": {"covered": {"rev-vdW-DF2": 1.15, "r²SCAN+rVV10": 1.15, "optB88-vdW": 1.21, "RPBE": 1.21, "range": "0.06 eV, 5% of their mean size (0.06 eV without RPBE)"}, "clean": {"rev-vdW-DF2": 0.92, "r²SCAN+rVV10": 0.9, "optB88-vdW": 0.96, "RPBE": 0.99}}, "top_above_the_free_molecule_eV": {"covered": {"rev-vdW-DF2": -0.66, "r²SCAN+rVV10": -0.82, "optB88-vdW": -0.61, "RPBE": -0.04, "range": "0.78 eV, 146% of their mean size (0.21 eV without RPBE)", "signs": "agree"}, "clean": {"rev-vdW-DF2": -0.54, "r²SCAN+rVV10": -0.73, "optB88-vdW": -0.47, "RPBE": 0.04}}, "top_above_the_products_eV": {"covered": {"rev-vdW-DF2": 1.45, "r²SCAN+rVV10": 1.54, "optB88-vdW": 1.45, "RPBE": 1.44, "range": "0.10 eV, 7% of their mean size (0.09 eV without RPBE)"}, "clean": {"rev-vdW-DF2": 1.53, "r²SCAN+rVV10": 1.61, "optB88-vdW": 1.53, "RPBE": 1.52}}, "reaction_energy_eV": {"covered": {"rev-vdW-DF2": -0.3, "r²SCAN+rVV10": -0.38, "optB88-vdW": -0.24, "RPBE": -0.23, "range": "0.15 eV, 52% of their mean size (0.14 eV without RPBE)", "signs": "agree"}, "clean": {"rev-vdW-DF2": -0.61, "r²SCAN+rVV10": -0.71, "optB88-vdW": -0.57, "RPBE": -0.53}}, "rise_of_the_top_from_the_clean_face_eV": {"rev-vdW-DF2": -0.11, "r²SCAN+rVV10": -0.09, "optB88-vdW": -0.14, "RPBE": -0.09, "range": "0.05 eV, 47% of their mean size (0.05 eV without RPBE)", "signs": "agree"}, "rates": {"about": "By transition-state theory, at kT/h over the highest in free energy of the top and the two sides, with no tunnelling, diffusion or count of equivalent paths. Where two fragments meet, a constant is per site, and is to be multiplied by both coverages. The adsorbate's atoms vibrate harmonically on a rigid slab, with imaginary modes and those under 50 cm⁻¹ raised to that, which understates the entropy of what is loosely bound. They leave out the layer's own vibrations and the entropy of its arrangements.", "°C": [200, 300, 400], "forward": {"rev-vdW-DF2_zero_point_change_to_the_top_eV": -0.19, "rev-vdW-DF2_prefactor_over_the_top_at_300_°C_per_s": "5.5e+12", "log10_rate_constant_per_s": {"rev-vdW-DF2": [2.4, 4.3, 5.6], "r²SCAN+rVV10": [2.4, 4.3, 5.6], "optB88-vdW": [1.7, 3.7, 5.1], "RPBE": [1.8, 3.8, 5.1], "range": [0.7, 0.6, 0.5], "range_without_RPBE": [0.7, 0.6, 0.5]}}, "backward": {"rev-vdW-DF2_zero_point_change_to_the_top_eV": -0.03, "rev-vdW-DF2_prefactor_over_the_top_at_300_°C_per_s": "1.7e+13", "log10_rate_constant_per_s": {"rev-vdW-DF2": [-2.0, 0.7, 2.6], "r²SCAN+rVV10": [-2.9, 0.0, 2.0], "optB88-vdW": [-2.0, 0.7, 2.6], "RPBE": [-1.9, 0.8, 2.7], "range": [1.0, 0.8, 0.7], "range_without_RPBE": [0.9, 0.7, 0.6]}}, "from_the_gas": {"about": "Of an ideal gas that is trapped at every collision, and then either leaves or takes this step, on 15 sites a nm². It assumes a free way to where the path begins, which may be a ready hole in the layer, so the real chance may be orders of magnitude lower.", "collisions_per_site_and_s_at_10_Pa": [20000.0, 18000.0, 16000.0], "log10_chance_per_collision_if_the_way_in_is_free": {"rev-vdW-DF2": [0.0, 0.0, 0.0], "r²SCAN+rVV10": [0.0, 0.0, 0.0], "optB88-vdW": [0.0, 0.0, 0.0], "RPBE": [-2.1, -2.2, -2.3], "range": [2.1, 2.2, 2.3], "range_without_RPBE": [0.0, 0.0, 0.0]}}}, "in_rev-vdW-DF2": {"apart": {"NH3*": "N to 1 Ir", "H*": "H to 2 Ir", "NH2*": "N to 2 Ir"}, "along_the_path": {"before": {"eV_against_the_top_on_the_structures_mesh": -1.15, "parting_N1–H3_Å": 1.02, "bonded": "N to 1 Ir"}, "top": {"eV_against_the_top_on_the_structures_mesh": 0.0, "parting_N1–H3_Å": 1.38, "bonded": "N to 2 Ir; H to 1 Ir"}, "after": {"eV_against_the_top_on_the_structures_mesh": -1.24, "parting_N1–H3_Å": 2.8, "bonded": "N to 2 Ir; H to 2 Ir"}}, "at_the_top": {"bonds_to_the_slab_Å": {"N1–Ir(s)": [2.12, 2.3], "H3–Ir(s)": [1.71]}, "own_bonds_Å": {"N1–H2": 1.03, "N1–H4": 1.03}, "bader_charge_e": 0.07, "bader_charges_e": {"N1": -0.95, "H2": 0.43, "H3": 0.17, "H4": 0.41}, "work_function_eV": {"the_layer_alone": 5.92, "with_it": 5.63}, "wavenumbers_cm-1": "1138i 100 223 309 466 666 966 1043 1482 1791 3327 3421", "to_the_nearest_spectators_Å": ["H2–F(l) 2.35", "H3–O(l) 3.47", "H4–F(l) 3.92"], "structure_Å": "N1 0.00 0.00 1.64; H2 -0.80 -0.11 2.28; H3 0.49 -1.29 1.58; H4 0.82 0.36 2.14; Ir(s) -0.46 1.17 -0.07; Ir(s) 0.10 -1.54 -0.07; F(l) -2.76 1.00 2.94; O(l) 1.31 -4.66 1.81; F(l) 3.41 2.85 3.71"}}, "notes": ["Some of the clean face's values are from a cell of another width."], "doubts": ["The barrier to getting through the layer from the gas has no estimate here, and may be what limits this step."], "run_times": ["a search for a fragment's layers with the learned potential PET-MAD (218 atoms): 7,757 s on 16 vCPUs (AMD EPYC).", "anneals by molecular dynamics, and relaxations with a learned potential, and not DFT (162 atoms): 133 s on one shared H100.", "relaxations with a learned potential, and not DFT (162 atoms): 2 s on one shared H100.", "rev-vdW-DF2 relaxation of a slab in our DFT code, 4 runs (162 atoms): 438 to 728 s each on 16 vCPUs (AMD EPYC).", "rev-vdW-DF2 single point on a slab in our DFT code, with a search for lower electronic states, 4 runs (162 to 166 atoms): 148 to 1,115 s each on 16 vCPUs (AMD EPYC, Intel Xeon).", "a search for a fragment's poses with the learned potential PET-MAD (124 atoms): 221 s on 16 vCPUs (Intel Xeon).", "a search for a step's saddles with the learned potential PET-MAD, 2 runs (124 to 166 atoms): 1,460 to 2,291 s each on 16 vCPUs (AMD EPYC).", "a search for a fragment's poses among spectators with the learned potential PET-MAD (166 atoms): 1,420 s on 16 vCPUs (Intel Xeon).", "rev-vdW-DF2 search for a saddle and its ends in our DFT code, with the learned potential PET-MAD choosing the steps (166 atoms): 4,737 s on 16 vCPUs (AMD EPYC).", "r²SCAN+rVV10 single point on a slab in our DFT code, with a search for lower electronic states, 2 runs (162 to 166 atoms): 319 to 330 s each on 16 vCPUs (AMD EPYC).", "optB88-vdW single point on a slab in our DFT code, with a search for lower electronic states, 2 runs (162 to 166 atoms): 113 to 279 s each on 16 vCPUs (AMD EPYC).", "RPBE single point on a slab in our DFT code, with a search for lower electronic states, 2 runs (162 to 166 atoms): 130 to 271 s each on 16 vCPUs (AMD EPYC).", "rev-vdW-DF2 force constants of an adsorbate by finite differences in our DFT code (166 atoms): 1,202 s on 16 vCPUs (AMD EPYC)."]}